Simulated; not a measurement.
{"formula": "Rb2AcPuS4", "space_group": "P2/m", "property": "effective masses", "method": {"name": "r²SCAN+rVV10 without spin–orbit coupling or phonons, as the bare bands' conductivity masses, averaged over each edge's carriers at 300 K", "program": "The DFT code and BoltzTraP2 26.3.1"}, "notes": ["A carrier's mass is the harmonic mean over directions.", "The distance to the next band is the least at one k-point, among the states within 0.1 eV of the edge.", "A density-of-states mass is that of one band with both spins which would hold as many carriers.", "The moments are held in their order, which a real crystal may have lost at 300 K. Another order, even of nearly the same energy, can halve or double a heavy mass.", "Values are capped at 50 mₑ. A heavier mass is only rough, and the interpolation's noise can make it far too light.", "In reality an actinide's 5f bands are much changed by spin–orbit coupling and by correlation, which are left out, so the figures for any edge that is made of them are only a rough guide.", "Coordinates of k are in the reciprocal axes of the conventional cell.", "The remaining notes are on the crystal's structure and ground state.", "A partly filled 5f shell has several states in r²SCAN, and a calculation can end in one that is up to 0.1 eV per atom above the lowest, with another gap and another ranking of the magnetic orders.", "r²SCAN puts the filled 5f levels of plutonium too high and the empty ones too low, so the real gap may be much wider than r²SCAN's.", "With spin–orbit coupling a gap in r²SCAN+rVV10 is usually too narrow, so it needn't be nearer the real one than the gap without.", "r²SCAN+rVV10 can choose the wrong magnetic order, or give one to a crystal that really has none."], "caution": "Some of these results are doubtful; see the notes after them.", "structure": {"cell": {"a": 7.435, "b": 4.317, "c": 7.998, "beta": 108.14}, "sites": [["Rb", "1a", 0, 0, 0], ["Rb", "1e", 0.5, 0.5, 0], ["Ac", "1f", 0, 0.5, 0.5], ["Pu", "1g", 0.5, 0, 0.5], ["S", "2m", 0.2483, 0, 0.7045], ["S", "2n", 0.2808, 0.5, 0.3027]], "relaxed_in": "r²SCAN+rVV10", "starting_structure": "a calculated one from the Alexandria database"}, "values": {"electron_mass_mₑ": 7.3, "electron_masses_by_direction_mₑ": {"along b": 2.8, "at 9° from the normal to the bc plane": 24, "at 9° from c": "over 50"}, "electron_density_of_states_mass_mₑ": 5.5, "effective_density_of_conduction_states_at_300_K_per_cm3": 3.2e+20, "conduction_bottom_at": "zone-boundary point k = (0, 0.5, 0.5)", "distance_to_the_next_conduction_band_of_its_spin_eV": 0.15, "distance_to_the_conduction_bottom_of_the_other_spin_eV": 0.88, "hole_mass_mₑ": 4.9, "hole_masses_by_direction_mₑ": {"along b": 2.6, "at 2° from a": 5.5, "at 2° from the normal to the ab plane": 30}, "hole_density_of_states_mass_mₑ": 2.9, "effective_density_of_valence_states_at_300_K_per_cm3": 1.2e+20, "valence_top_at": "zone-boundary point k = (0.5, 0.5, −0.5)", "distance_to_the_next_valence_band_of_its_spin_eV": 0.0, "distance_to_the_valence_top_of_the_other_spin_eV": 1.58}, "ground_state": {"method": "r²SCAN+rVV10", "program": "dft", "energy_above_hull_meV_per_atom": 14, "magnetic_order": "ferromagnetic", "kind_of_order_is_decided_in_this_method": false}, "notes_on_the_results": {"notes": ["Electrons, whose edge lies at the zone-boundary point k = (0, 0.5, 0.5): 2.80 mₑ along b, 24.4 at 9° from the normal to the bc plane and 68 at 9° from c, with a harmonic mean of 7.26. Their density-of-states mass, that of one band with both spins which would hold as many carriers as all their valleys do, is 5.50 mₑ. At the edge's own wavevector, the next band of its spin lies 0.21 eV higher. Among the states within 0.1 eV of the edge, that vertical distance falls to about 0.15 eV. The other spin's edge lies about 0.88 eV higher.", "HSE06 puts the conduction bottom at zone-boundary point k = (0.5, 0.5, −0.5), so the electrons' masses may differ from these.", "HSE06 puts the valence top at Γ, so the holes' masses may differ from these.", "The gap of these bands, 0.75 eV, is well under HSE06's, 2.43, so their edges may be other states than the real ones, or have other shapes.", "The remaining notes are on the crystal's structure and ground state.", "The ground state's moments on plutonium are the spins alone, without the orbital moments that spin–orbit coupling brings. The real moments on plutonium, and their order, may be quite different, or they may vanish.", "The magnetic order is undecided, since the lowest states are too close to rank with confidence."], "on_the_method": {"known_error": "We have no test on magnets or on bands as narrow as its electrons' and holes', whose masses depend strongly on the functional, and whose real carriers often hop as small polarons."}}, "run_times": {"this_property": ["r²SCAN+rVV10 single point with band energies, 5 runs (8 atoms, 160 k-points, spin-polarised): from 44 s (bands at 72 k-points) to 95 s (bands at 320 k-points) on 16 vCPUs (Intel Xeon), summing to 6.1 min.", "BoltzTraP2, band interpolation and Boltzmann transport (8 atoms, 5 bands, 540 irreducible k-points): 9 s on 4 vCPUs (AMD EPYC).", "Together these used 98 vCPU-minutes."]}}